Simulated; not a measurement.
{"formula": "NaNO2", "space_group": "Imm2", "property": "the optical frequencies, with the atoms that move in each", "method": {"name": "lattice dynamics at Γ, starting from the crystal as relaxed in SCAN", "program": "VASP 6.6.1", "run_in": "SCAN", "as_run": ["VASP calculated the vibrations at Γ from displacements in SCAN, for the relaxed crystal."], "in_general": "The harmonic frequencies at the zone centre of the primitive cell are calculated in the ground state's own method and magnetic order, for a metal or an insulator. They leave out the longitudinal shift, anharmonicity and the rest of the zone, so they can't show that a crystal is stable. Against 15 or more crystals' measurements, r²SCAN's and HSE06's highest frequency was typically 2 or 3% off, more if soft. Our DFT code gives the force constants, or VASP the forces on displaced atoms, from which our own scripts take them. The scripts impose the crystal's symmetry and the acoustic sum rule, and find the modes."}, "notes": ["VASP calculated the vibrations at Γ from displacements in SCAN, for the relaxed crystal."], "values": {"lowest_optical_vibration_at_Γ_in_cm⁻¹": 146, "highest_vibration_at_Γ_without_the_longitudinal_shift_in_cm⁻¹": 1362}, "structure": {"cell": {"a": 3.454, "b": 5.356, "c": 5.478}, "sites": [["Na", "2a", 0, 0, 0], ["N", "2a", 0, 0, 0.4639], ["O", "4d", 0, 0.197, 0.5882]], "relaxed_in": "SCAN", "starting_structure": "a measured one from the Crystallography Open Database"}, "notes_on_the_results": {"notes": ["Optical vibrations at Γ in cm⁻¹, each with the element that has the largest share of its kinetic energy: 146 (100% O), 166 (69% O), 175 (59% Na), 222 (50% Na), 222 (67% Na), 253 (46% O), 846 (82% O), 1240 (64% N), 1362 (53% N). In a polar crystal these are the transverse frequencies.", "Each element's frequency in cm⁻¹, if one of its atoms moved in every primitive cell, all in step, with the other atoms held, as a root mean square over sites and directions: Na 170, N 843 and O 596. That leaves out the forces between an atom and its own copies, the nearest 3.5 Å away, so an atom that moved alone could be far faster. The root mean square of all the frequencies at Γ, with the three acoustic ones as zero, is 602 cm⁻¹."]}, "run_times": {"this_calculation": ["VASP, SCAN forces in one displaced cell for Γ phonons, 12 runs (4 atoms, 180 k-points): 25 to 50 s each on 16 vCPUs, summing to 8.0 min."]}}